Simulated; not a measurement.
{"formula": "Sc5NiIn2", "space_group": "Pbam", "property": "relaxed structure and formation energy", "method": {"name": "r²SCAN", "program": "dft", "known_error": "On magnetic metals in our tests, it missed measured formation enthalpies by 0.08 eV per atom and volumes by 2% on average. Its competing phases and elements may have used any of our builds. Put on one zero, their energies agreed within 0.13 meV per atom in nine of ten, but about one magnetic run in fifty ended in another state."}, "notes": ["The hull is built from a list of measured and predicted phases of these elements, in the same method. Most of those were relaxed by a learned potential and then loosely by DFT, which in a few left the potential's cell as it was.", "In our tests the cohesive energies of 22 transition metals missed by 0.4 eV per atom on average, and a compound carries its elements' errors in proportion.", "The states at the Fermi level are averaged over about 0.1 eV.", "A label such as Sc1 counts that element's sites, in the structure's order.", "The formation energy is relative to hcp Sc (ferromagnetic in r²SCAN, unlike the real metal; the moments lower that metal by about 40 meV per Sc atom), ferromagnetic fcc Ni and tetragonal In.", "Our list of phases has no other structure of this formula, so none was compared."], "caution": "Some of these results are doubtful; see the notes after them.", "structure": {"cell": {"a": 6.285, "b": 11.763, "c": 4.647}, "sites": [["Sc", "2a", 0, 0, 0], ["Sc", "4g", 0.0999, 0.2862, 0], ["Sc", "4h", 0.1756, 0.588, 0.5], ["Ni", "2c", 0, 0.5, 0], ["In", "4h", 0.1345, 0.8455, 0.5]], "relaxed_in": "r²SCAN", "before_relaxation": {"source": "a guess, made by putting other elements into a known structure and scaling its cell", "space_group": "Pbam", "cell": {"a": 6.586, "b": 11.536, "c": 4.542}, "sites": [["Sc", "2a", 0, 0, 0], ["Sc", "4g", 0.1139, 0.2957, 0], ["Sc", "4h", 0.1717, 0.5785, 0.5], ["Ni", "2c", 0, 0.5, 0], ["In", "4h", 0.1063, 0.8408, 0.5]]}}, "values": {"formation_energy_eV_per_atom": -0.399, "energy_above_hull_meV_per_atom": 75, "cohesive_energy_eV_per_atom": 4.1, "band_gap_eV": 0.0, "states_at_fermi_level_per_eV_per_atom": 0.71, "unenhanced_sommerfeld_coefficient_mJ_per_K2_per_mol_of_atoms": 1.67, "density_g_per_cm3": 4.96, "volume_Å3_per_atom": 21.48, "magnetic_order": "antiferromagnetic", "kind_of_order_is_decided_in_this_method": false, "net_moment_μB_per_formula_unit": 0.0, "dimensions_of_bonding": 3, "is_polar": false, "nearest_neighbours_Å": {"Sc–Ni": 2.59, "Sc–In": 2.95}, "neighbours": {"Sc1": "4 In at 3.07 Å, 2 Ni at 3.14 Å and 8 Sc (4 at 3.26, 2 at 3.42 and 2 at 3.56 Å)", "Sc2": "1 Ni at 2.59 Å, 4 In (2 at 2.95 and 2 at 3.16 Å) and 8 Sc at 3.25 to 3.58 Å", "Sc3": "2 Ni at 2.77 Å, 4 In (3 at 2.99 to 3.09 and 1 at 3.49 Å) and 7 Sc at 3.03 to 3.58 Å", "Ni": "8 Sc (2 at 2.59, 4 at 2.77 and 2 at 3.14 Å) [cube]", "In": "10 Sc at 2.95 to 3.49 Å"}, "shortest_distances_of_other_pairs_Å": {"Ni–In": 3.74, "In–In": 3.86}, "lowest_mixture_of_other_formulas": [{"formula": "Sc8NiIn3", "space_group": "P6_3mc", "share_of_atoms": 0.789, "formation_energy_eV_per_atom": -0.453, "structure_is_by_analogy": true}, {"formula": "Sc5Ni2In4", "space_group": "Pbam", "share_of_atoms": 0.145, "formation_energy_eV_per_atom": -0.594, "structure_is_from": "the Materials Project"}, {"formula": "ScNi", "space_group": "Pm-3m", "share_of_atoms": 0.066, "formation_energy_eV_per_atom": -0.466, "structure_is_from": "the Materials Project"}], "energy_above_that_mixture_meV_per_atom": 75}, "notes_on_the_results": {"notes": ["DFT reaches this structure both by itself and after a learned potential has taken the relaxation's first steps. No distortion of lower symmetry was looked for, except any that an order of spins or orbitals brings, so the crystal may be unstable against one.", "The magnetic order is undecided, since the lowest states are too close to rank with confidence. DFT often gives a metal weak moments that the real one lacks, so this one's may not be real."]}, "run_times": {"relaxation_and_ground_state": ["The learned potential PET-OMat, first guess at the structure, which DFT may not use (16 atoms): 9 s on 4 vCPUs (AMD EPYC).", "r²SCAN single point, 3 runs (16 atoms): from 26 s (96 k-points, light settings) to 79 s (24 k-points, spin-polarised) on 4 vCPUs (Intel Xeon), summing to 2.8 min.", "r²SCAN single point, 12 runs (spin-polarised): from 10 s (16 atoms, 96 k-points, light settings) to 2.3 min (16 atoms, 288 k-points) on 16 vCPUs, summing to 12 min.", "r²SCAN relaxation, 3 runs (16 atoms, spin-polarised): from 28 s (40 k-points, 5 steps) to 4.0 min (288 k-points, 5 steps) on 16 vCPUs, summing to 4.9 min.", "r²SCAN single point (32 atoms, 48 k-points, spin-polarised, light settings): 1.7 min on 16 vCPUs (Intel Xeon).", "r²SCAN single point with band energies (32 atoms, 144 k-points, bands at 93 k-points, spin-polarised): 8.3 min on 16 vCPUs (Intel Xeon).", "Together these used 7.2 vCPU-hours."]}}